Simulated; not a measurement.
{"formula": "Cs2Y2UTe6", "space_group": "C2/m", "property": "refractive index and optical absorption", "method": {"name": "r²SCAN+rVV10 by independent particles, moved to HSE06's gap, without excitons, local fields, phonons or spin–orbit coupling", "program": "dft", "known_error": "We have no test on magnets, and in our tests on 54 other crystals with direct gaps over 1.2 eV, it missed the refractive index measured below the gap by 3% on average."}, "notes": ["Spin–orbit coupling, which is left out, splits a partly filled f shell, and may change the gap and this spectrum markedly.", "The onsets share the error of HSE06's gap. We have no test on such magnets, and in our tests on four magnetic dioxides of actinides HSE06 missed the measured gap by 0.3 eV on average.", "The remaining notes are on the crystal's structure and ground state.", "A partly filled 5f shell has several states in r²SCAN, and a calculation can end in one that is up to 0.1 eV per atom above the lowest, with another gap and another ranking of the magnetic orders.", "The ground state's moments on uranium are the spins alone, without the orbital moments that spin–orbit coupling brings. The real moments on uranium, and their order, may be quite different, or they may vanish.", "With moments on an open 5f shell, the gap in r²SCAN+rVV10 was typically one to two thirds of HSE06's in our tests, both without spin–orbit coupling, which may narrow them.", "With spin–orbit coupling a gap in r²SCAN+rVV10 is usually too narrow, so it needn't be nearer the real one than the gap without.", "r²SCAN+rVV10 can choose the wrong magnetic order, or give one to a crystal that really has none."], "caution": "Some of these results are doubtful; see the notes after them.", "structure": {"cell": {"a": 7.636, "b": 13.242, "c": 9.448, "beta": 105.78}, "sites": [["Cs", "4g", 0, 0.1668, 0], ["Y", "4h", 0, 0.3324, 0.5], ["U", "2c", 0, 0, 0.5], ["Te", "4i", 0.2692, 0, 0.309], ["Te", "8j", 0.2318, 0.1645, 0.6922]], "relaxed_in": "r²SCAN+rVV10", "starting_structure": "a calculated one from the Alexandria database"}, "values": {"refractive_index_at_long_wavelengths": 2.4, "electronic_permittivity": 5.75, "refractive_index_at_589_nm": 2.67, "refractive_index_at_589_nm_by_polarisation": {"perpendicular to the ab plane": 2.41, "at 40° from a": 2.77, "at 40° from b": 2.81}, "birefringence_at_long_wavelengths": 0.205, "birefringence_at_589_nm": 0.402, "abbe_number": null, "onset_of_direct_absorption_at_1_per_μm_eV": 2.33, "onset_above_band_gap_eV": 0.6, "onset_of_direct_absorption_at_10_per_μm_eV": 2.58, "direct_absorption_at_589_nm_per_μm": 0.14, "efficiency_of_an_ideal_solar_cell_0.5_μm_thick_by_direct_absorption_percent": 14.2}, "ground_state": {"method": "r²SCAN+rVV10", "program": "dft", "energy_above_hull_meV_per_atom": 25, "magnetic_order": "antiferromagnetic"}, "notes_on_the_results": {"notes": ["Every transition is moved up by 1.02 eV, which makes the least direct gap 1.81 eV, as in HSE06. The band gap in HSE06 is 1.73 eV, and without phonons nothing is absorbed between the two.", "The transition across r²SCAN+rVV10's least direct gap is forbidden or nearly so: its Kane energy 2|p|²/m is under 0.01 eV. The first transition at that point whose mean Kane energy is 1 eV or more lies 1.67 eV higher.", "Direct absorption that is under 1 per μm, but can still matter in a thick piece, begins at the least direct gap of 1.81 eV.", "Some polarisation reaches 1 per μm at 1.85 eV, but from 2.03 to 2.31 eV none does, and only at 2.50 eV do they all. The first polarisation lies at 30° from a and the last perpendicular to the ab plane, 89° apart. In between, the strongest absorption falls back to 0.00 per μm, at 2.22 eV.", "Up to 9 eV, the mean ε₂, smoothed by 0.1 eV, has peaks of 2.5 at 2.8 eV, 7.4 at 4.0 eV and 7.9 at 6.2 eV.", "Light of 589 nm lies above the direct gap, so the index there is the real part of a complex one, which we haven't tested and which can change fast with the wavelength. The mean index rises by 0.2413 from 656 to 486 nm, for an Abbe number of 6.9, which doesn't count, since the crystal absorbs at or near those wavelengths.", "Sunlight (AM1.5G) offers 21.7 mA/cm² above the band gap of 1.73 eV, of which a film 500 nm thick on a mirror, with no reflection at its front, absorbs 10.9 by direct transitions. With only the radiative loss of a perfect absorber with that gap, a film's efficiency would be 14.2%. That is as uncertain as the absorption near the edge.", "The shift exceeds the gap that it corrects, so the strength of the absorption near the edge is uncertain. Where that absorption is strong, the index is uncertain too, even at long wavelengths. In a magnet one shift for all transitions is crude, and those within an ion's own shell, which colour many such crystals, are missing. With uranium, spin–orbit coupling could lower the edge by anything from almost nothing to about 1.2 eV, and no value from this spectrum is corrected for that. If p, d or f levels of uranium and Te form a band edge, spin–orbit coupling mixes them, which can brighten a weak or forbidden transition, though not one that parity forbids, and can shrink the spread between polarisations. r²SCAN+rVV10 misplaces the f levels of uranium, so the transitions from or to them are unreliable.", "A weaker band lies below the main absorption, and the onset at 1 per μm may be either's.", "The remaining notes are on the crystal's structure and ground state.", "The ground state's band edges weren't searched for again with spin–orbit coupling, so its gap with that may be too wide."]}, "run_times": {"this_property": ["HSE06 single point with band energies, 2 runs (22 atoms, 6 k-points, bands at 7 k-points, spin-polarised): 18 to 32 min each on 32 vCPUs (AMD EPYC).", "PBEsol+U single point, 2 runs (22 atoms, 4 k-points, spin-polarised): 15 s to 5.5 min each on 4 vCPUs (AMD EPYC).", "PBEsol+U search for the lowest filling of the orbitals (22 atoms, 4 k-points, spin-polarised, light settings): 3.9 min on 4 vCPUs (AMD EPYC).", "r²SCAN+rVV10 single point with independent-particle optics, 2 runs (22 atoms, 48 k-points, spin-polarised): 3.8 min (1 k-point for the optics, 84 empty bands) and 2.4 h (196 empty bands, k·p interpolation between the k-points) on 16 vCPUs.", "Together these used 68 vCPU-hours."]}}